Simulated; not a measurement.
{"material": "amorphous SiO₂/largely crystalline HfO₂ with an oxide layer of 75% Lu and 25% W", "family": "dipole layers between amorphous silica and largely crystalline hafnia", "design": {"dopant": "W", "codopant": "Lu", "share": 75}, "added_cations_1e14_per_cm2": {"Lu": 5.44, "W": 1.81}, "method": "Learned potentials made this structure. NEP89 quenched the two films, and PET-MAD relaxed them, and then, with every mass set to 25 u, melted the middle of the stack at 5000 K, held it at 3200 K for 4.5 ps, cooled it to 1400 K in 9 ps and then to 100 K, and relaxed it. r²SCAN at 500 eV (PAW, Γ point, dipole correction) then relaxed it for up to 12 steps, towards 0.12 eV/Å. Atoms tagged 0 stayed where the potentials put them, and those tagged 2 moved as one body. The undoped stacks' and crystalline oxides' values were calculated beforehand in the DFT code, with the same PAW files. A threshold shift is the vacuum step of a blank, which is the same stack with a layer of HfO₂, less this stack's.", "check_against_measurements": "This method missed its check: for six elements, differences between mean shifts were 0.32 V off, where 0.25 was allowed and predicting no change gives 0.44. That supports a large change's direction, and not its size. The other quantities are unchecked. No measured shift was compared for Lu. No measured shift was compared for W.", "limits": "There is no silicon channel, gate metal or fixed charge, and the layer was put at the interface by hand. The potentials have no explicit long-range electrostatics. PET-MAD's energies favour large dipoles more than r²SCAN's do, so it probably exaggerates differences between layers. The slab's free faces can set its gap. The melt's height is fixed by an assumed volume for each oxide, which the added thickness mostly repeats.", "note": "This is one small glass. Its step scatters from glass to glass by 0.6 to 1.2 V, depending on the layer, so only the mean of many is a prediction. A state's shares are as the DFT code divides it among the atoms, and another division would give other shares.", "zero_of_the_shifts": "The blank only adds HfO₂ to HfO₂, which should shift nothing, yet its vacuum step lies 0.26 ± 0.05 V from that of the stack with no layer, for an unknown cause. So the zero of these shifts is unsure by about that much, and those from the blank were mostly more negative than the measured ones. This layer's mean shift is negative from the blank and positive from the stack with no layer, so the calculation doesn't show which way it moves a threshold.", "threshold_shift_of_all_cells_V": {"mean": -0.104, "standard_error": 0.07, "cells": 127, "mean_from_the_stack_with_no_layer": 0.164}, "r2SCAN": {"vacuum_step_hafnia_less_silica_eV": -0.877, "slab_gap_eV": 3.489, "highest_filled_state_shares": {"O": 0.95, "Si": 0.0, "Hf": 0.04, "W": 0.0, "Lu": 0.0}, "lowest_empty_state_shares": {"O": 0.4, "Si": 0.0, "Hf": 0.06, "W": 0.51, "Lu": 0.03}, "threshold_shift_V": -0.977, "largest_force_left_eV_per_angstrom": 0.304, "dopants": {"Lu": {"effective_coordination_number": 5.16, "oxygen_bond_angstrom": 2.198, "share_of_its_oxygens_on_Si": 0.54, "share_of_its_oxygens_on_Hf": 0.42}, "W": {"effective_coordination_number": 4.33, "oxygen_bond_angstrom": 1.824, "share_of_its_oxygens_on_Si": 0.0, "share_of_its_oxygens_on_Hf": 0.56}}, "Si_O_Si_bridges": 41, "oxygens_on_one_Si": 14, "O_O_bonds": 0}, "structure_from_the_learned_potentials": {"cell_angstrom": [10.5, 10.5, 30.0], "elements": "O O O O O O O O O O Si O O Si O Si O Si Si Si O O Si O Si Si O O O O O O O O O Si Si Si Si O O O O Si Si Si Si O O O O O O Si O Si Si Si O Si Si O O O Si O O O O O O O Hf O O Hf O O O Hf Hf O Hf O Hf Hf Hf Hf O Hf O O Hf O O O Hf Hf Hf O O O O O O O O O O O O Hf Hf O Hf Hf O O O Hf O O Hf O O O O O Hf O O O O O O Hf O O Hf O O O O Hf O O O O O W O Lu Lu Lu Lu Lu O O O W O O O O O Lu O", "tags": "00000010100110011001011100111000000101111111001101010010101110101011111111121122221111221121212211222221111222121122121111112121212212212211222211111111111111111111111", "positions_angstrom": [[5.554, 1.892, 6.47], [6.562, 4.452, 5.962], [10.26, 9.547, 7.907], [0.335, 1.472, 9.026], [4.855, 10.169, 7.834], [3.696, 0.195, 5.494], [1.559, 3.476, 17.082], [0.95, 10.071, 5.581], [1.183, 8.729, 12.81], [6.982, 8.707, 7.935], [5.445, 3.518, 6.764], [8.479, 9.584, 20.498], [1.835, 0.788, 12.276], [2.313, 3.588, 6.398], [0.058, 5.784, 8.173], [4.304, 6.442, 9.814], [10.416, 6.813, 15.33], [0.138, 5.9, 6.559], [1.889, 1.726, 8.63], [4.466, 7.585, 12.739], [4.656, 7.613, 8.74], [2.788, 5.852, 9.284], [9.12, 7.762, 15.634], [7.938, 3.903, 10.013], [2.177, 0.62, 5.954], [10.296, 10.442, 9.236], [8.704, 2.142, 11.722], [3.433, 7.214, 13.89], [1.105, 4.995, 12.931], [8.821, 9.131, 5.877], [3.919, 3.954, 6.306], [5.776, 3.847, 8.354], [0.394, 7.495, 6.209], [2.238, 0.575, 7.562], [6.264, 9.827, 5.694], [5.577, 10.181, 11.639], [7.304, 8.705, 6.322], [3.118, 1.602, 11.541], [1.154, 5.605, 9.451], [8.052, 7.474, 14.447], [8.832, 0.097, 9.973], [5.728, 5.616, 9.972], [3.972, 7.024, 11.29], [0.206, 5.032, 11.564], [7.601, 5.665, 6.404], [6.919, 4.729, 9.158], [8.56, 0.55, 11.533], [4.803, 9.174, 12.628], [7.612, 5.646, 8.027], [6.629, 3.736, 12.306], [9.173, 5.46, 5.958], [9.786, 10.458, 12.416], [2.057, 3.175, 7.945], [10.387, 9.056, 6.365], [0.786, 9.761, 10.349], [5.102, 0.3, 6.35], [8.729, 2.93, 15.675], [5.566, 8.991, 8.7], [0.821, 4.183, 10.282], [0.794, 10.004, 11.971], [8.045, 3.608, 11.618], [7.103, 7.134, 5.867], [7.416, 2.608, 14.842], [1.957, 2.213, 5.532], [6.558, 6.824, 14.592], [1.336, 4.87, 6.048], [5.761, 9.49, 10.197], [5.895, 6.933, 13.141], [0.5, 6.457, 10.755], [10.17, 3.219, 14.949], [2.805, 1.68, 9.951], [7.096, 0.086, 12.066], [1.476, 2.942, 19.186], [8.368, 4.43, 20.465], [8.46, 6.94, 20.663], [1.432, 7.175, 22.974], [2.911, 9.464, 18.704], [3.147, 2.927, 12.433], [8.431, 5.809, 24.45], [10.182, 4.51, 24.078], [4.934, 1.926, 22.977], [4.934, 5.806, 24.446], [10.17, 5.425, 20.388], [8.481, 1.597, 20.746], [6.771, 5.617, 17.022], [8.394, 8.131, 19.001], [6.68, 9.759, 24.076], [6.684, 4.513, 24.077], [10.247, 4.067, 18.804], [6.729, 0.233, 20.322], [6.68, 8.286, 22.684], [1.478, 6.91, 20.861], [1.431, 1.924, 22.978], [10.493, 6.658, 18.746], [1.43, 8.615, 24.499], [8.43, 0.557, 24.453], [4.828, 8.522, 18.612], [10.169, 0.244, 20.407], [10.18, 9.76, 24.077], [3.183, 3.036, 22.692], [10.182, 3.036, 22.69], [8.429, 8.616, 24.496], [4.935, 3.366, 24.503], [1.373, 9.584, 20.692], [4.954, 6.859, 20.868], [4.932, 4.32, 20.598], [3.236, 4.231, 18.718], [4.928, 0.557, 24.449], [10.182, 8.286, 22.687], [3.182, 8.287, 22.687], [6.534, 4.214, 18.599], [8.431, 7.174, 22.971], [3.292, 5.638, 20.386], [8.526, 7.039, 17.048], [4.931, 7.175, 22.972], [3.183, 4.51, 24.079], [1.441, 1.653, 20.872], [1.432, 5.805, 24.447], [6.53, 6.824, 18.747], [6.613, 5.518, 20.375], [4.695, 10.025, 17.01], [3.259, 7.034, 18.875], [1.463, 8.138, 19.261], [1.501, 4.407, 20.591], [8.432, 3.367, 24.503], [6.797, 9.321, 18.691], [10.179, 5.757, 22.491], [4.506, 2.559, 17.024], [8.432, 1.924, 22.978], [4.899, 1.599, 20.846], [1.431, 3.364, 24.506], [3.174, 0.508, 22.492], [0.017, 1.434, 18.807], [3.182, 5.759, 22.492], [10.177, 0.508, 22.493], [3.112, 0.258, 20.385], [4.931, 8.614, 24.5], [6.679, 0.508, 22.492], [4.942, 2.835, 19.177], [4.886, 9.62, 20.28], [1.429, 0.556, 24.451], [6.683, 5.758, 22.489], [6.684, 3.037, 22.689], [3.18, 9.762, 24.077], [6.56, 1.609, 18.888], [6.007, 7.346, 16.036], [3.154, 1.653, 18.928], [9.214, 4.678, 12.054], [8.458, 4.292, 16.696], [3.103, 4.549, 16.694], [3.284, 3.873, 14.99], [5.68, 3.344, 14.057], [8.4, 2.85, 18.854], [10.463, 0.316, 16.905], [10.439, 5.281, 16.951], [1.593, 3.104, 13.861], [6.557, 5.202, 14.949], [2.113, 0.805, 16.134], [4.54, 1.252, 14.702], [3.913, 0.973, 16.31], [9.543, 9.273, 15.878], [4.615, 0.973, 11.605], [2.084, 5.968, 16.431], [4.737, 5.243, 16.918], [8.951, 1.777, 16.817], [1.426, 6.998, 13.796], [10.234, 9.291, 18.626]]}, "structure_after_r2SCAN": {"cell_angstrom": [10.5, 10.5, 30.0], "elements": "O O O O O O O O O O Si O O Si O Si O Si Si Si O O Si O Si Si O O O O O O O O O Si Si Si Si O O O O Si Si Si Si O O O O O O Si O Si Si Si O Si Si O O O Si O O O O O O O Hf O O Hf O O O Hf Hf O Hf O Hf Hf Hf Hf O Hf O O Hf O O O Hf Hf Hf O O O O O O O O O O O O Hf Hf O Hf Hf O O O Hf O O Hf O O O O O Hf O O O O O O Hf O O Hf O O O O Hf O O O O O W O Lu Lu Lu Lu Lu O O O W O O O O O Lu O", "tags": "00000010100110011001011100111000000101111111001101010010101110101011111111121122221111221121212211222221111222121122121111112121212212212211222211111111111111111111111", "positions_angstrom": [[5.554, 1.892, 6.47], [6.562, 4.452, 5.962], [10.26, 9.547, 7.907], [0.335, 1.472, 9.026], [4.855, 10.169, 7.834], [3.696, 0.195, 5.494], [2.496, 2.738, 16.756], [0.95, 10.071, 5.581], [1.452, 8.862, 12.744], [6.982, 8.707, 7.935], [5.445, 3.518, 6.764], [9.312, 8.959, 20.241], [1.946, 0.915, 12.223], [2.313, 3.588, 6.398], [0.058, 5.784, 8.173], [4.334, 6.438, 9.829], [10.896, 6.429, 14.849], [0.138, 5.9, 6.559], [1.889, 1.726, 8.63], [4.68, 7.441, 12.827], [4.656, 7.613, 8.74], [2.816, 5.853, 9.301], [9.652, 7.374, 15.342], [8.009, 3.971, 9.991], [2.177, 0.62, 5.954], [10.296, 10.442, 9.236], [8.851, 2.095, 11.553], [3.547, 7.128, 13.896], [1.407, 4.658, 12.756], [8.821, 9.131, 5.877], [3.919, 3.954, 6.306], [5.776, 3.847, 8.354], [0.394, 7.495, 6.209], [2.238, 0.575, 7.562], [6.264, 9.827, 5.694], [5.733, 10.041, 11.649], [7.304, 8.705, 6.322], [3.3, 1.548, 11.402], [1.188, 5.564, 9.426], [8.375, 7.306, 14.351], [8.851, -0.005, 9.98], [5.754, 5.616, 9.979], [4.061, 6.942, 11.368], [0.36, 4.778, 11.535], [7.601, 5.665, 6.404], [6.919, 4.729, 9.158], [8.657, 0.506, 11.526], [5.114, 8.992, 12.689], [7.612, 5.646, 8.027], [6.788, 3.608, 12.29], [9.173, 5.46, 5.958], [9.905, 10.461, 12.412], [2.057, 3.175, 7.945], [10.387, 9.056, 6.365], [0.861, 9.814, 10.318], [5.102, 0.3, 6.35], [9.364, 2.509, 15.483], [5.566, 8.991, 8.7], [0.834, 4.088, 10.125], [0.924, 10.096, 11.931], [8.181, 3.551, 11.557], [7.103, 7.134, 5.867], [8.031, 2.268, 14.656], [1.957, 2.213, 5.532], [6.934, 6.596, 14.632], [1.336, 4.87, 6.048], [5.912, 9.366, 10.204], [6.04, 6.71, 13.307], [0.663, 6.314, 10.878], [10.772, 2.995, 14.802], [2.907, 1.622, 9.852], [7.2, 0.081, 12.093], [2.282, 2.351, 18.919], [9.246, 3.8, 20.181], [9.316, 6.31, 20.484], [2.295, 6.5, 22.703], [3.722, 8.886, 18.295], [3.515, 2.903, 12.185], [9.295, 5.134, 24.179], [11.045, 3.835, 23.808], [5.798, 1.251, 22.706], [5.798, 5.132, 24.175], [11.015, 4.831, 20.105], [9.341, 0.96, 20.49], [7.457, 5.056, 16.914], [9.255, 7.512, 18.808], [7.543, 9.084, 23.805], [7.548, 3.838, 23.806], [11.138, 3.575, 18.418], [7.529, -0.422, 20.015], [7.544, 7.611, 22.413], [2.322, 6.269, 20.535], [2.294, 1.249, 22.707], [11.14, 6.193, 18.509], [2.294, 7.94, 24.228], [9.293, -0.118, 24.182], [5.665, 7.997, 18.021], [11.014, -0.367, 20.132], [11.043, 9.086, 23.806], [4.046, 2.361, 22.421], [11.045, 2.361, 22.42], [9.292, 7.941, 24.225], [5.799, 2.691, 24.232], [2.26, 8.941, 20.381], [5.824, 6.159, 20.653], [5.753, 3.66, 20.358], [3.996, 3.649, 18.528], [5.792, -0.118, 24.178], [11.045, 7.611, 22.416], [4.045, 7.612, 22.416], [7.306, 3.609, 18.378], [9.295, 6.499, 22.7], [4.147, 5.052, 20.134], [9.219, 6.524, 16.729], [5.794, 6.5, 22.701], [4.046, 3.835, 23.808], [2.314, 1.008, 20.556], [2.296, 5.13, 24.176], [7.488, 6.209, 18.598], [7.454, 4.863, 20.167], [5.52, 9.667, 16.659], [4.183, 6.501, 18.656], [2.33, 7.546, 18.943], [2.285, 3.755, 20.361], [9.296, 2.692, 24.232], [7.652, 8.724, 18.364], [11.042, 5.082, 22.22], [5.298, 2.182, 16.735], [9.295, 1.249, 22.708], [5.709, 0.946, 20.554], [2.294, 2.689, 24.235], [4.038, -0.167, 22.221], [0.75, 0.919, 18.57], [4.045, 5.084, 22.221], [11.041, -0.167, 22.222], [3.99, -0.386, 20.05], [5.795, 7.94, 24.229], [7.542, -0.166, 22.221], [5.773, 2.231, 18.909], [5.719, 8.994, 19.869], [2.292, -0.119, 24.18], [7.547, 5.083, 22.218], [7.548, 2.362, 22.418], [4.044, 9.087, 23.806], [7.401, 1.019, 18.637], [6.443, 7.054, 16.151], [4.008, 1.017, 18.532], [9.367, 4.561, 12.075], [9.101, 3.81, 16.548], [3.788, 4.084, 16.56], [3.986, 3.683, 14.766], [6.171, 3.024, 14.134], [9.265, 2.242, 18.62], [11.192, -0.208, 16.673], [10.989, 4.954, 16.628], [2.158, 2.925, 13.769], [7.164, 4.982, 14.864], [2.778, 0.166, 16.001], [4.993, 0.934, 14.507], [4.536, 0.567, 16.165], [10.154, 8.836, 15.656], [4.663, 0.714, 11.501], [2.642, 5.452, 16.536], [5.438, 4.781, 16.788], [9.682, 1.299, 16.527], [1.668, 6.881, 13.147], [11.082, 8.772, 18.367]]}, "run_times": ["melt and quench of 2 cells with the learned potential PET-MAD, 64 runs (167 atoms): 3,317 to 6,830 s each on 4 vCPUs (AMD EPYC).", "r²SCAN relaxation, 128 runs (167 atoms): 148 to 882 s each on 16 vCPUs (AMD EPYC, Intel Xeon).", "HSE06 single point, 4 runs (167 atoms): 535 to 853 s each on 16 vCPUs (AMD EPYC, Intel Xeon)."]}